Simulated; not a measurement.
{"formula": "Li2TiIr2ZnGa2", "space_group": "P-4m2", "property": "Mössbauer parameters", "of": {"nucleus": "193Ir"}, "method": {"name": "r²SCAN", "program": "dft", "known_error": "These runs use's own PAW data, which differ from the ground state's."}, "notes": ["Spin–orbit coupling is left out, which can move the gradients at and beside Ir. In our tests it moved some heavy elements' by next to nothing, and Bi's in Bi₂Se₃ by over half.", "Where the asymmetry is near 1, the signs and Vzz's axis say little."], "values": {"sites": {"Ir": {"isomer_shift_mm_per_s": 0.96, "quadrupole_splitting_mm_per_s": 0.5, "Vzz_1e21_V_per_m2": 2.83, "asymmetry": 1.0}}}, "structure": {"cell": {"a": 4.26, "c": 6.075}, "sites": [["Li", "2g", 0, 0.5, 0.2712], ["Ti", "1a", 0, 0, 0], ["Ir", "2g", 0, 0.5, 0.7578], ["Zn", "1c", 0.5, 0.5, 0.5], ["Ga", "1b", 0.5, 0.5, 0], ["Ga", "1d", 0, 0, 0.5]], "relaxed_in": "r²SCAN", "starting_structure": "a calculated one from the Open Quantum Materials Database"}, "ground_state": {"method": "r²SCAN", "program": "dft", "energy_above_hull_meV_per_atom": 4, "magnetic_order": "none"}, "notes_on_the_results": {"notes": ["The parameters are for atoms at rest. Velocities are for the γ ray of 73 keV. The splitting has the sign of eQVzz, for the ground level's tabulated quadrupole moment Q of +751 mb (Stone, IAEA, INDC(NDS)-0833, 2021).", "At Ir the asymmetry is so near 1 that the quadrupole splitting and Vzz have no sign.", "By Löwdin's projections in the DFT code, Ir's d orbitals hold 8.22 electrons, and dxy + dx²−y² − (dxz + dyz)/2 − dz² is −0.08, with z along the axis of Vzz. These counts move charge from anions to cations, so they compare only between sites with like neighbours, and to about 0.03 electron. A positive imbalance makes Vzz more positive, but uneven p orbitals, which aren't counted, often outweigh it.", "The isomer shift is against Ir metal, from the density at the nucleus by a straight line that is fitted to the measured shifts of 7 sites. So few sites make the known error itself unsure, and five of them are complex ions, which we calculated in salts of our own choice."]}, "run_times": {"this_property": ["r²SCAN single point with electric field gradients (8 atoms, 3,528 k-points): 2.5 min on 4 vCPUs (Intel Xeon).", "r²SCAN single point with electric field gradients on a coarser k-mesh as a check (8 atoms, 1,694 k-points): 28 s on 4 vCPUs (Intel Xeon).", "r²SCAN single point (8 atoms, 768 k-points): 38 s on 4 vCPUs (Intel Xeon).", "Together these used 14 vCPU-minutes."]}}